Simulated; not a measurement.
{"formula": "Sr2TiO4", "space_group": "I4/mmm", "property": "the phonon spectrum, its stability, and the vibrational entropy and zero-point energy", "method": {"name": "harmonic phonons, starting from the crystal as relaxed in r²SCAN", "program": "dft", "settings": {"functional": "r2SCAN"}, "run_in": "r²SCAN", "as_run": ["Harmonic phonons with r²SCAN, by frozen waves at 10 distinct wavevectors, interpolated by phonopy from a superlattice that is at least 10 Å across. The LO–TO splitting is from Born charges and ε∞ found by perturbation theory with r²SCAN."], "by_quantity": ["standard entropy: r²SCAN, harmonic, at 298 K", "heat capacity: r²SCAN, harmonic, at constant volume, at 298 K", "highest phonon at Γ without LO–TO splitting: r²SCAN, harmonic"], "in_general": "Force constants come from frozen waves, after relaxing the crystal again if the functional is another, and the LO–TO splitting from Born charges. Anharmonicity is left out, so a structure that heat keeps stable can have imaginary modes. Soft modes depend strongly on the cell, and therefore on the functional. Nine in ten simple crystals' entropies lie within 6% of measured ones (76 tests; CRC Handbook; Robie and Hemingway, 1995). The DFT code gives the forces and Born charges. Our own scripts find the force constants and frequencies at the calculated wavevectors. phonopy interpolates between them, and the scripts sum over its modes."}, "notes": ["Harmonic phonons with r²SCAN, by frozen waves at 10 distinct wavevectors, interpolated by phonopy from a superlattice that is at least 10 Å across. The LO–TO splitting is from Born charges and ε∞ found by perturbation theory with r²SCAN.", "Dispersion: every mode's frequency in cm⁻¹ along three lines from Γ, in the reciprocal axes of the conventional cell, up to the wave that doubles the primitive cell. A point with * is interpolated. At ζ = 0 the modes have the field of a long wave along that line."], "values": {"has_no_imaginary_phonon_by_r²SCAN": true, "lowest_optical_phonon_at_Γ_(negative_if_imaginary)_by_r²SCAN_in_cm⁻¹": 117, "highest_phonon_at_Γ_without_the_LO_shift_by_r²SCAN_in_cm⁻¹": 564, "lowest_phonon_among_the_waves_that_double_the_cell_(negative_if_imaginary)_by_r²SCAN_in_cm⁻¹": 71, "most_imaginary_phonon_(negative_or_0_if_there_is_none)_by_r²SCAN_in_cm⁻¹": 0, "top_of_the_phonon_spectrum_by_r²SCAN_in_cm⁻¹": 822, "mean_phonon_frequency_by_r²SCAN_in_cm⁻¹": 300, "ratio_of_the_lowest_phonon_gap's_upper_edge_to_its_lower_(1_if_there_is_no_gap)_by_r²SCAN": 1.01, "zero-point_energy_by_r²SCAN_in_meV_per_atom": 55.7, "vibrational_entropy_at_298_K_by_r²SCAN_in_J/(K·mol_of_atoms)": 22.8, "harmonic_heat_capacity_at_298_K_by_r²SCAN_in_J/(K·mol_of_atoms)": 20.5}, "structure": {"cell": {"a": 3.889, "c": 12.586}, "sites": [["Sr", "4e", 0, 0, 0.3547], ["Ti", "2a", 0, 0, 0], ["O", "4c", 0, 0.5, 0], ["O", "4e", 0, 0, 0.1578]], "relaxed_in": "r²SCAN", "starting_structure": "a measured one from the Crystallography Open Database"}, "notes_on_the_results": {"notes": ["Stability: no mode is imaginary at the wavevectors that were calculated, and the interpolation finds none between them, though it can miss a weak instability to a uniform strain.", "At Γ the optical modes are at 117 (×2), 135 (×2), 188 (×2), 204, 215, 243 (×2), 279 (×2), 312, 349, 490, 547 (×2) and 564 cm⁻¹. That is without the field of a longitudinal wave, with which the highest is 727 cm⁻¹. The whole spectrum's top is 822 cm⁻¹.", "On the zone's boundary, where a wave doubles the cell, the lowest mode at each point is 71 cm⁻¹ at q = (0, 0, 1), 85 cm⁻¹ at q = (1/2, 0, 1/2) and 99 cm⁻¹ at q = (1/2, 1/2, 0). The softest has 66% of its kinetic energy on Sr and 24% on Ti, and moves the atoms mostly perpendicular to c. Ti moves furthest. Here q is in the reciprocal axes of the conventional cell.", "Branches, with each element's share of their kinetic energy: 20 from 0 to 613 cm⁻¹ (55% O, 30% Sr, 15% Ti); 1 from 620 to 822 cm⁻¹ (94% O). The gap between them is 7 cm⁻¹ wide, and the frequency of its upper edge is 1.01 times that of its lower edge.", "The mean frequency is 300 cm⁻¹. By element it is 138 for Sr, 317 for Ti and 376 for O. At 298 K the root-mean-square displacement along one axis, averaged over all directions, is 0.079 Å for Sr, 0.063 Å for Ti and 0.087 Å for O.", "The zero-point energy is 55.7 meV per atom, and the vibrational free energy, with it, is 23 meV per atom at 298 K, −75 at 600 K and −262 at 1000 K. At 298 K the entropy is 22.8 and the heat capacity at constant volume 20.5 J/(K·mol of atoms), which is 82% of 3R. These leave out anharmonicity and thermal expansion.", "Along (ζ, 0, 0), ζ = 0: 0 (×3), 117 (×2), 135, 175, 188, 204, 215, 237, 243, 279 (×2), 312, 349, 462, 490, 547, 564, 727; ζ = 1/4*: 75, 80, 109, 114, 124, 158, 169, 191, 192, 245, 260, 272, 284, 294, 354, 375, 479, 482, 534, 539, 767; ζ = 1/2: 84, 106, 107, 141, 143, 165, 165, 182, 192, 233, 281, 288, 305, 349, 381, 428, 463, 481, 512, 543, 768; ζ = 3/4*: 79, 99, 101, 117, 167, 168, 170, 170, 207, 234, 235, 263, 278, 298, 357, 372, 459, 511, 540, 546, 740; ζ = 1: 71 (×2), 101 (×2), 145 (×2), 156, 171, 191 (×2), 201, 257 (×4), 311, 469, 547 (×2), 613, 620.", "Along (ζ, ζ, 0), ζ = 0: as above; ζ = 1/8*: 56, 59, 94, 108, 122, 158, 163, 205, 230, 237, 243, 247, 275, 290, 349, 352, 468, 486, 543, 547, 753; ζ = 1/4: 86, 92, 113, 120, 126, 170, 185, 192, 213, 224, 268, 300, 352, 352, 363, 389, 471, 472, 515, 546, 792; ζ = 3/8*: 101, 107, 120, 126, 135, 158, 172, 174, 209, 219, 279, 295, 386, 414, 425, 440, 448, 453, 506, 540, 815; ζ = 1/2: 99, 114, 116, 131, 132, 142, 149, 170, 212, 227, 276, 289, 415, 419, 422, 437, 473, 476, 487, 535, 822.", "Along (0, 0, ζ), ζ = 0: 0 (×3), 117 (×2), 135 (×2), 188 (×2), 204, 236, 243 (×2), 279 (×2), 312, 488, 547 (×2), 564, 661; ζ = 1/4*: 25 (×2), 46, 115 (×2), 137 (×2), 188 (×2), 201, 233, 243 (×2), 277 (×2), 312, 485, 547 (×2), 569, 657; ζ = 1/2: 47 (×2), 91, 110 (×2), 141 (×2), 189 (×2), 193, 224, 246 (×2), 272 (×2), 312, 478, 547 (×2), 582, 648; ζ = 3/4*: 64 (×2), 104 (×2), 130, 144 (×2), 183, 191 (×2), 210, 250 (×2), 265 (×2), 311, 472, 547 (×2), 598, 634; ζ = 1: 71 (×2), 101 (×2), 145 (×2), 156, 171, 191 (×2), 201, 257 (×4), 311, 469, 547 (×2), 613, 620."]}, "run_times": {"this_calculation": ["r²SCAN single point, 17 runs: from 14 s (7 atoms, 256 k-points) to 91 s (14 atoms, 128 k-points) on 4 vCPUs (Intel Xeon), summing to 18 min.", "r²SCAN single point, 32 runs: from 8 s (14 atoms, 128 k-points) to 85 s (28 atoms, 64 k-points) on 16 vCPUs, summing to 21 min.", "r²SCAN DFPT permittivity and Born charges with their ground state (7 atoms, 147 k-points, 256-point k-mesh for the field's response in a reduced basis): 1.8 min on 4 vCPUs (AMD EPYC).", "phonopy, phonon spectrum and thermal properties from given force constants (7 atoms): 3 s on 4 vCPUs (Intel Xeon).", "phonopy, phonon dispersion from given force constants (7 atoms): 1 s on 4 vCPUs (Intel Xeon).", "Together these used 6.9 vCPU-hours."]}}